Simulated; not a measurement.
{"formula": "DyPtP", "space_group": "P-6m2", "property": "band gap", "method": {"name": "HSE06, without phonons or spin–orbit coupling", "program": "our DFT code", "known_error": "In our tests HSE06 closed several narrow gaps, of up to 0.3 eV, and an optical one of 0.75 eV. A zero can also be false where the real crystal has a lower symmetry."}, "notes": ["The remaining notes are on the crystal's structure and ground state.", "Dy is calculated as trivalent, with its 4f electrons held in the core, so their moment and levels are left out. Its PAW file is pslibrary's, regenerated with an added f projector that was set by agreement with VASP.", "The ground state's values with spin–orbit coupling are our DFT code's without it, plus the changes that VASP finds in r²SCAN, since our DFT code can't add it with our PAW files that hold 4f electrons in the core."], "caution": "The crystal's structure or ground state is in some doubt; see the notes after the results.", "structure": {"cell": {"a": 4.1, "c": 3.888}, "sites": [["Dy", "1a", 0, 0, 0], ["Pt", "1d", "1/3", "2/3", 0.5], ["P", "1f", "2/3", "1/3", 0.5]], "relaxed_in": "r²SCAN", "starting_structure": "a calculated one from the Materials Project"}, "values": {"band_gap_eV": 0.0}, "ground_state": {"method": "r²SCAN", "program": "our DFT code", "energy_above_hull_meV_per_atom": 0, "band_gap_eV": 0.0, "band_gap_with_spin_orbit_eV": 0.0, "magnetic_order_without_4f_moments": "none"}, "notes_on_the_results": {"notes": ["The remaining notes are on the crystal's structure and ground state.", "Only estimates put some other structures of this formula higher, so one may still be lower. They rest on stored DFT results in VASP's r²SCAN, shifted by a fit to the scale of our DFT code's r²SCAN. Only the shift depends on structures that a learned potential relaxed."]}, "run_times": {"this_property": ["Our DFT code, HSE06 single point with band energies (3 atoms, 7×7×7 k-mesh, bands at 5 k-points): 40 s on 16 vCPUs (AMD EPYC)."]}}